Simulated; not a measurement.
{"formula": "VTe4", "space_group": "P4/nbm", "property": "magnetic ground state among collinear orders", "method": {"name": "r²SCAN+rVV10", "program": "dft", "known_error": "On metals of V to Ni other than oxides and halides in our tests, it told rightly whether a magnet has a net moment or is an antiferromagnet in 82 of 96, made strong magnets' net moments 14% too large on average, and gave moments to 13 of 22 that have no magnetic order. Its competing phases and elements may have used any of our builds. Put on one zero, their energies agreed within 0.13 meV per atom in nine of ten, but about one magnetic run in fifty ended in another state."}, "notes": ["The moments are spins alone, and a site's is that within a sphere whose radius is about 0.4 of its atom's shortest bond.", "The values with spin–orbit coupling rest on a further run, with no atom moved and the spins started along c. All the others leave it out.", "Plain r²SCAN's moments in the antiferromagnetic metals that we tested were about right where the measured ones are large, but 1 to 2 μB too high where those are about 2 μB or less. Plain r²SCAN also gives moments, small or large, to many metals that have no magnetic order."], "caution": "Some of these results are doubtful; see the notes after them.", "values": {"magnetic_order": "antiferromagnetic", "kind_of_order_is_decided_in_this_method": false, "net_moment_μB_per_formula_unit": 0.0, "site_moments_μB": {"V": [1.77, -1.77], "Te": [0.1, -0.1]}, "with_spin_orbit": {"sizes_of_spin_moments_μB": {"V": 1.8}}, "without_it_on_the_same_k_points": {"sizes_of_spin_moments_μB": {"V": 1.78}}, "list_of_orders": [{"order": "the ground state's order (spins opposed in none of the V–V pairs at 4.44 Å, none at 6.28 Å and all at 7.19 Å)", "energy_meV_per_magnetic_atom": -0.9}, {"order": "parallel spins", "energy_meV_per_magnetic_atom": 0}, {"order": "spins opposed in half of the V–V pairs at 4.44 Å, all at 6.28 Å and none at 7.19 Å", "energy_meV_per_magnetic_atom": 11.3}, {"order": "spins opposed in half of the V–V pairs at 4.44 Å, all at 6.28 Å and half at 7.19 Å", "energy_meV_per_magnetic_atom": 14.4}, {"order": "spins opposed in all of the V–V pairs at 4.44 Å, none at 6.28 Å and all at 7.19 Å", "energy_meV_per_magnetic_atom": 74}]}, "structure": {"origin_choice": 2, "cell": {"a": 6.281, "c": 7.194}, "sites": [["V", "2a", 0.25, 0.25, 0], ["Te", "8m", 0.0892, 0.9108, 0.2293]], "relaxed_in": "r²SCAN+rVV10", "starting_structure": "a calculated one from the Alexandria database"}, "ground_state": {"method": "r²SCAN+rVV10", "program": "dft", "energy_above_hull_meV_per_atom": 112}, "notes_on_the_results": {"notes": ["By their coarse meshes of k-points, the list's energies can be several meV off.", "Another structure of this formula, one built by analogy in space group P4/mcc, lies 25 meV per atom below the crystal.", "The magnetic order is undecided, since the lowest states are too close to rank with confidence. One of them has a net moment of 1.3 μB per formula unit, and the values are for another. Spins are parallel out to 6.28 Å, and opposed in all of the V–V pairs at 7.19 Å and in all at 8.45 Å. The spins form alternating (001) layers, 7.2 Å apart.", "This is the lowest state found from ten collinear starts. The list's distances and energies, per V, are from rougher runs with fewer k-points, on the structure relaxed from parallel spins. With the two compared states relaxed and with the full k-points, this state lies 1.6 meV per V below parallel spins. The list leaves out further states, from +14.7 up."]}}